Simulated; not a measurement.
{"formula": "MgPd5As", "space_group": "P4/mmm", "property": "surface energy and work function", "of": {"face": "(0 0 1)", "terminations": ["As, with 2 Pd at 1.50 Å beneath it as cut", "2 Pd, with MgPd at 1.99 Å beneath it as cut"]}, "method": {"name": "r²SCAN on a slab", "program": "dft", "known_error": "In our r²SCAN tests, work functions were 0.2 eV too low on average and up to 0.7 (37 faces of 16 crystals), and five elements' mean surface energies within 21% of measurement; compounds' are untested."}, "notes": ["The surface stress is rough: in our test on one face of a metal, it went from 0.8 to 1.9 N/m with the mesh and the thickness.", "The cut breaks 25.4 Pd–As (2.49 Å) and 12.7 Pd–Pd (3.00 Å) bonds per nm², for the two new faces together.", "The slab's two sides differ, so its energy and stress are their means, and any pair of numbers is in the order of the terminations.", "The slab is bare and stoichiometric. A learned potential (PET-OMat) chose its cut and starting positions, from which r²SCAN relaxed it, with its middle held. A reconstruction may have been missed, and no other thickness was tried."], "values": {"mean_surface_energy_J_per_m2": 1.48, "work_function_eV": [4.92, 4.95], "mean_tensile_surface_stress_averaged_over_directions_N_per_m": 1.4, "outer_atoms_move_out_from_slab_middle_A": [{"As": -0.11}, {"Pd": -0.09}]}, "structure": {"cell": {"a": 3.972, "c": 6.982}, "sites": [["Mg", "1a", 0, 0, 0], ["Pd", "1c", 0.5, 0.5, 0], ["Pd", "4i", 0, 0.5, 0.285], ["As", "1d", 0.5, 0.5, 0.5]], "relaxed_in": "r²SCAN", "starting_structure": "a calculated one from the Alexandria database", "slab": {"atoms": 14, "thickness_A": 14.0, "surface_cell": {"a": 3.97, "b": 3.97, "gamma": 90.0}}}, "ground_state": {"method": "r²SCAN", "program": "dft", "energy_above_hull_meV_per_atom": 0, "magnetic_order": "none"}, "notes_on_the_results": {"notes": ["Another cut of this face gives 1.39 J/m²."]}, "run_times": {"this_property": ["The learned potential PET-OMat, first guess at the structure, which DFT may not use (7 atoms): 11 s on 4 vCPUs (AMD EPYC).", "The learned potential PET-OMat, screening and relaxations of candidate slabs, 3 runs (at most 112 atoms): from 33 s (1 face) to 2.5 min (13 faces) on 16 vCPUs, summing to 3.7 min.", "r²SCAN relaxation in a fixed cell, 5 runs (cell with vacuum): from 12 s (14 atoms, 100 k-points, 4 steps) to 86 s (56 atoms, 30 k-points, 4 steps) on 16 vCPUs (AMD EPYC), summing to 3.5 min.", "r²SCAN single point, 6 runs: from 18 s (28 atoms, 100 k-points, cell with vacuum) to 89 s (56 atoms, 56 k-points, cell with vacuum) on 16 vCPUs (AMD EPYC), summing to 4.3 min.", "r²SCAN single point, 4 runs: from 30 s (7 atoms, 1,960 k-points) to 71 s (7 atoms, 2,100 k-points) on 4 vCPUs (AMD EPYC), summing to 3.5 min.", "Together these used 3.3 vCPU-hours.", "These runs were for 5 cuts of its faces together."]}}